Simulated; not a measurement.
{"formula": "MoRu3", "space_group": "P-6m2", "property": "phonon-limited electrical resistivity", "method": {"name": "Harmonic phonons and their coupling to the electrons by linear response in r²SCAN, without spin–orbit coupling, and then the Boltzmann equation, whose result our own script scales to the converged plasma energy", "program": "dft", "known_error": "In our tests it gave 0.35 to 1.6 times the measured resistivities of 37 compounds, and typically 0.85 times."}, "notes": ["The resistivity is the ordered model's. Scattering by disorder is left out, and can far outweigh the phonons', so the disordered alloy's may be many times higher.", "The mesh of phonons stands for a supercell 14 Å wide. The electrons' smearing of 0.4 eV, with which the phonons were calculated, can hide a weak charge-density wave.", "The resistivity that is given without an axis is the inverse of the conductivity's mean over directions, the mean free path is a mean too, and the plasma energy a root mean square.", "In our tests on 20 superconductors, λ in r²SCAN was typically 1.5 times the value inferred from experiment."], "caution": "The crystal's structure or ground state is in some doubt; see the notes after the results.", "structure": {"cell": {"a": 2.729, "c": 8.698}, "sites": [["Mo", "1a", 0, 0, 0], ["Ru", "1b", 0, 0, 0.5], ["Ru", "2h", "1/3", "2/3", 0.2559]], "relaxed_in": "r²SCAN", "starting_structure": "an ordered model of a disordered alloy, made by putting other elements into a structure from the Materials Project or the Crystallography Open Database and relaxing it with the learned potential PET-OMat"}, "values": {"resistivity_300K_microohm_cm": 18, "resistivity_by_axis_300K_microohm_cm": {"a": 16, "c": 22}, "resistivity_rise_300K_percent_per_K": 0.37, "resistivity_77K_microohm_cm": 2.4, "resistivity_of_8nm_wire_along_best_of_three_axes_300K_microohm_cm": 22, "current_weighted_mean_free_path_300K_nm": 4.0, "drude_lifetime_300K_fs": 5.5, "electronic_thermal_conductivity_by_wiedemann_franz_300K_W_per_m_K": 41, "plasma_energy_eV": 7.1, "plasma_energy_by_axis_eV": {"a": 7.4, "c": 6.5}, "root_mean_square_fermi_speed_1e6_m_per_s": 0.53, "states_of_both_spins_at_fermi_level_per_eV_per_atom": 0.96, "electron_phonon_coupling_lambda": 0.82, "transport_electron_phonon_coupling": 0.81, "phonon_energy_below_which_half_of_the_transport_coupling_lies_meV": 20, "phonon_energy_below_which_half_of_the_resistivity_at_77K_lies_meV": 18}, "ground_state": {"method": "r²SCAN", "program": "dft", "energy_above_hull_meV_per_atom": 108, "magnetic_order": "none"}, "notes_on_the_results": {"notes": ["In μΩ cm, the resistivity is 1207 times the transport coupling, λ_tr, over the square of the plasma energy in eV, times 0.95 for how fully 300 K excites the phonons, and times 0.97 for the rest: the current favours the states that scatter least, and the bands change within kT of the Fermi level. The rise with temperature and the value at 77 K are by Ziman's formula, which at 77 K lay 10 to 80% above the full Boltzmann equation in our tests.", "The wire is a square one along a, the best of three directions at right angles, whose walls scatter every electron diffusely. Wires in other directions may differ: in our two tests on cubic metals, they gave up to 7% more in NiAl, and about twice as much in ReO₃.", "The mean free path isn't scaled to the converged plasma energy, and its convergence with the mesh for the Fermi surface wasn't checked. With an eighth of the points on the mesh for the Fermi surface, the resistivity comes out 2% lower, and changes by up to 4% along single directions, and the wire's differs by 2%. The full mesh's density of states is within 3% of the converged one. The phonons' own mesh wasn't refined. The phonons were calculated directly at only some of the wavevectors that would double the primitive cell, so an instability there could be missed. They are only interpolated at q = (0.5, 0, 0) and q = (0.5, 0, 0.5) in the reciprocal axes of the cell that is given.", "The remaining notes are on the crystal's structure and ground state.", "The crystal lies 108 meV per atom above another structure of this formula, one from the Materials Project in space group P6_3/mmc."]}, "run_times": {"this_property": ["r²SCAN single point (4 atoms, 243 k-points): 5 s on 4 vCPUs (AMD EPYC).", "r²SCAN relaxation (4 atoms, 980 k-points, 5 steps): 10 s on 4 vCPUs (AMD EPYC).", "r²SCAN relaxation (4 atoms, 4,608 k-points, 4 steps): 8 s on 16 vCPUs (AMD EPYC).", "r²SCAN DFPT electron–phonon coupling with its ground state, Boltzmann resistivity and Eliashberg equations (4 atoms, 400 k-points, 50-point q-mesh, 10,800-point fine k- and q-mesh): 36 min on 16 vCPUs (AMD EPYC).", "Together these used 9.6 vCPU-hours."]}}